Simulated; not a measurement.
{"formula": "Cs2RbIrO6", "space_group": "Fm-3m", "property": "Bader charges", "method": {"name": "r²SCAN, with Bader's analysis of the density", "program": "our DFT code", "known_error": "In our tests on over 100 crystals, our DFT code's and VASP's mean charges of an element differed by 0.01 e in the median, and by about 0.3 e at most, in perchlorates, where our DFT code's match a calculation with all the electrons."}, "notes": ["A Bader charge is not an oxidation state: in a salt it's usually smaller, and in an alloy it also counts how the atoms share the space.", "Our own script averages the atoms' charges, and gives any maximum of the density on a bond between two like atoms of a non-metal or metalloid to those atoms.", "The values leave out spin–orbit coupling."], "caution": "The crystal's structure or ground state is in some doubt; see the notes after the results.", "values": {"mean_charges_e": {"Cs": 0.91, "Rb": 0.87, "Ir": 2.76, "O": -0.91}, "mean_basin_volumes_Å3": {"Cs": 33.9, "Rb": 23.3, "Ir": 9.1, "O": 15.5}}, "structure": {"cell": {"a": 9.173}, "sites": [["Cs", "8c", 0.25, 0.25, 0.25], ["Rb", "4a", 0, 0, 0], ["Ir", "4b", 0.5, 0.5, 0.5], ["O", "24e", 0.2997, 0, 0]], "relaxed_in": "r²SCAN", "starting_structure": "a calculated one from the Open Quantum Materials Database"}, "ground_state": {"method": "r²SCAN", "program": "our DFT code", "energy_above_hull_meV_per_atom": 66, "magnetic_order": "none"}, "notes_on_the_results": {"notes": ["The remaining notes are on the crystal's structure and ground state.", "In our tests on compounds of Rh, Ir, Pd, Pt or Au with oxygen or a halogen, so narrow a gap in r²SCAN was typically 45 to 65% narrower than HSE06's, which may itself be too wide."]}, "run_times": {"this_property": ["Our DFT code, r²SCAN single point with Bader charges (10 atoms, 6×6×6 k-mesh): 10 s on 4 vCPUs (Intel Xeon)."]}}